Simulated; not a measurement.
{"formula": "Tb4GaSbS9", "space_group": "Aea2", "property": "relaxed structure and ground state", "method": {"name": "r²SCAN+rVV10", "program": "our DFT code", "spin_orbit_shift_from": {"band gap": "r²SCAN+SOC in VASP"}, "in_general": "The crystal is relaxed with density functional theory in our DFT code, a plane-wave PAW code, using r²SCAN+rVV10, with spin. That is r²SCAN, a meta-GGA functional, with the nonlocal rVV10 term for dispersion forces. DFT starts from a learned potential's guess (PET-MAD or PET-OMat) where that lies near the starting structure, and from the starting structure too where the guess goes far. A few collinear magnetic orders are tried wherever a moment survives, and the relaxation keeps the starting symmetry unless such an order lowers it. All this is at 0 K, for perfectly ordered crystals, without zero-point energy, spin–orbit coupling or a Hubbard U.", "caveats": ["Holding 4f in the core leaves false steps in formation energy. Beyond La's own error against measurement, our sesquioxides in plain r²SCAN are bound too weakly by 0.4 eV for each Pr, 0.25 for Nd and 0.1 for Sm, and too strongly by up to 0.1 for Tb to Er and 0.2 for Tm.", "The steps are smaller in alloys. The energy above competing phases mostly cancels these steps. A frozen 4f shell overstates the lanthanides' contraction. In our r²SCAN tests against measured cells, insulators' volumes were typically 2% too large with Pr or Nd and 1 to 2% too small with Dy to Tm, against 0.5% too large with Y, La or Lu.", "Our PAW files hold the 4f electrons of Tb in the core, as those of a trivalent ion, so its 4f moments and levels are left out unless a method treats that shell by name."]}, "notes": ["Tb is calculated as trivalent, with its 4f electrons held in the core, so their moment and levels are left out. Its PAW file is pslibrary's, regenerated by Quantum ESPRESSO 7.5's atomic code with an added f projector that was set by agreement with VASP.", "Holding 4f in the core leaves false steps in formation energy. Beyond La's own error against measurement, our sesquioxides in plain r²SCAN are bound too weakly by 0.4 eV for each Pr, 0.25 for Nd and 0.1 for Sm, and too strongly by up to 0.1 for Tb to Er and 0.2 for Tm. Gd's and Lu's, with 4f in the valence, are 0.15 and 0.2 too weak on that scale. The steps are smaller in alloys. The energy above competing phases mostly cancels these steps. A frozen 4f shell overstates the lanthanides' contraction. In our r²SCAN tests against measured cells, insulators' volumes were typically 2% too large with Pr or Nd and 1 to 2% too small with Dy to Tm, against 0.5% too large with Y, La or Lu."], "values": {"volume_Å3_per_atom": 21.8, "density_g_per_cm3": 5.67, "band_gap_eV": 2.56, "least_direct_gap_eV": 2.61, "band_gap_with_spin_orbit_eV": 2.49, "magnetic_order_without_4f_moments": "none"}, "structure": {"cell": {"a": 13.485, "b": 13.82, "c": 14.037}, "sites": [["Tb", "8b", 0.1007, 0.1723, 0], ["Tb", "8b", 0.1034, 0.1096, 0.4507], ["Tb", "8b", 0.1841, 0.1664, 0.718], ["Tb", "8b", 0.1862, 0.3906, 0.4911], ["Ga", "8b", 0.0911, 0.3952, 0.2269], ["Sb", "8b", 0.114, 0.4204, 0.7608], ["S", "4a", 0, 0, 0.0082], ["S", "4a", 0, 0, 0.6337], ["S", "8b", 0.0107, 0.1939, 0.8208], ["S", "8b", 0.068, 0.2531, 0.5753], ["S", "8b", 0.0812, 0.0949, 0.2529], ["S", "8b", 0.1, 0.4089, 0.9349], ["S", "8b", 0.1896, 0.3014, 0.1318], ["S", "8b", 0.1972, 0.4881, 0.3155], ["S", "8b", 0.244, 0.2332, 0.3855], ["S", "8b", 0.2476, 0.0575, 0.0708]], "relaxed_in": "r²SCAN+rVV10", "starting_structure": "a measured one from the Crystallography Open Database", "before_relaxation": {"space_group": "Aea2", "cell": {"a": 13.53, "b": 13.85, "c": 14.05}, "sites": [["Tb", "8b", 0.1008, 0.1716, 0], ["Tb", "8b", 0.1036, 0.1113, 0.4472], ["Tb", "8b", 0.1824, 0.1658, 0.7167], ["Tb", "8b", 0.1864, 0.3908, 0.4897], ["Ga", "8b", 0.0919, 0.3949, 0.2266], ["Sb", "8b", 0.1129, 0.4203, 0.7594], ["S", "4a", 0, 0, 0.0079], ["S", "4a", 0, 0, 0.6345], ["S", "8b", 0.0088, 0.1957, 0.8211], ["S", "8b", 0.0681, 0.2531, 0.5738], ["S", "8b", 0.0814, 0.0941, 0.2491], ["S", "8b", 0.0994, 0.4105, 0.9327], ["S", "8b", 0.1901, 0.3014, 0.1312], ["S", "8b", 0.1971, 0.4887, 0.3149], ["S", "8b", 0.2458, 0.2342, 0.3837], ["S", "8b", 0.2489, 0.0573, 0.0688]]}}, "measured": ["Measured at an unlisted temperature: a = 13.530 Å, b = 13.850 Å and c = 14.050 Å (Chen et al., Journal of the American Chemical Society, 2011; COD 4105842). The relaxed volume is 0.6% smaller. In the measured cell, the relaxed fractional coordinates put every atom within 0.05 Å of its measured place."], "notes_on_the_results": {"notes": ["Relaxed Tb₄GaSbS₉: space group Aea2, 60 atoms in the primitive cell, 21.80 Å³ per atom, 5.67 g/cm³", "Neighbours: Tb1 has 7 S (6 at 2.71 to 2.84 and 1 at 3.40 Å) [1 more S at 3.72 Å]. Tb2 has 7 S (6 at 2.69 to 2.80 and 1 at 3.29 Å) [2 more S at 3.62 to 3.69 Å]. Tb3 has 8 S (6 at 2.71 to 2.82 and 2 at 3.35 to 3.58 Å). Tb4 has 7 S at 2.69 to 3.00 Å [1 more S at 3.76 Å]. Ga has 4 S (1 at 2.27, 2 at 2.29 and 1 at 2.31 Å) [GaS₄ tetrahedron, angles 106 to 113°]. Sb has 4 S at 2.45 to 2.82 Å [SbS₄, all to one side, with angles of 80 to 160°]. S1 has 4 Tb (2 at 2.74 and 2 at 2.94 Å). S2 has 2 Ga at 2.31 Å (111° apart) and 4 Tb (2 at 3.29 and 2 at 3.58 Å). S3 has 1 Ga at 2.27 Å and 2 Tb at 2.77 and 2.81 Å. S4 and S9 have 4 Tb at 2.69 to 2.81 Å. S5 has 2 Sb at 2.45 and 2.64 Å and 2 Tb at 2.80 and 3.35 Å. S6 has 1 Sb at 2.46 Å and 4 Tb (3 at 2.76 to 3.00 and 1 at 3.40 Å). S7 has 1 Ga at 2.29 Å and 3 Tb (1 at 2.80, 1 at 2.84 and 1 at 2.87 Å). S8 has 1 Ga at 2.29 Å, 2 Tb at 2.81 and 2.82 Å and 1 Sb at 2.82 Å. S10 has 4 Tb (1 at 2.69, 2 at 2.72 and 1 at 2.73 Å). The shortest Tb–Sb distance is 3.69 Å, Sb–Sb 3.78 Å, Ga–Ga 3.80 Å, Tb–Ga 3.81 Å and Tb–Tb 3.97 Å.", "Formation energy: −1.841 eV per atom, from hcp Tb (space group P6_3/mmc; taken without spin, though weak 5d moments would lower it by about 20 meV per atom), α-Ga (space group Cmce), rhombohedral Sb (space group R-3m) and orthorhombic S₈ (space group Fddd).", "Magnetism: no moments survive from a start with parallel spins. Tb's 4f moment is left out, since its 4f electrons are held in the core.", "Band gap (r²SCAN+rVV10): 2.56 eV, indirect, from a point near k = (0.32, 0, 0) to the zone-boundary point k = (0, 0, 1). The least direct gap is 2.61 eV, at a point near k = (0.3, 0.01, 0). Here k is in the reciprocal axes of the conventional cell.", "Band gap in VASP's r²SCAN, with spin–orbit coupling: 2.52 eV, against 2.59 eV without it. The same change would take the gap in our DFT code's r²SCAN+rVV10 to 2.49 eV, and its least direct gap to 2.53.", "In VASP's r²SCAN the coupling raises the formation energy by 0.006 eV per atom, which would take the value in our DFT code's r²SCAN+rVV10 to −1.835."]}, "run_times": {"this_calculation": ["The learned potential PET-OMat, first guess at the structure, which DFT may not use (60 atoms): 9 s on 4 vCPUs (AMD EPYC).", "Our DFT code, r²SCAN+rVV10 single point, 2 runs (60 atoms): 33 s (32 k-points) and 2.1 min (8 k-points, spin-polarised) on 16 vCPUs.", "Our DFT code, r²SCAN+rVV10 relaxation (60 atoms, 8 k-points, 6 steps): 31 s on 16 vCPUs (AMD EPYC).", "Our DFT code, r²SCAN+rVV10 single point with band energies, 4 runs (60 atoms, 8 k-points): from 84 s (bands at 41 k-points) to 2.2 min (bands at 53 k-points) on 16 vCPUs, summing to 6.8 min."]}}